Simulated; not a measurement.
{"formula": "AgCoPuCl6", "space_group": "P-31c", "property": "orbital make-up of the electronic states", "method": {"name": "r²SCAN+U (U = 2.3 eV on Co and 1 eV on Pu), with Löwdin's projections of the states", "program": "dft", "known_error": "We haven't tested it with a U on an f shell, and without a U another choice of orbitals often changes a share by 10 to 60% of itself, and typically moves a centre by 0.1 eV, or by 0.3 for an early metal's d and 0.7 for a metal's p."}, "notes": ["The DFT code projects the states on free atoms' orbitals, made orthogonal by Löwdin's method, and our own script averages over energy, so counts and shares are approximate.", "A shell's centre is the mean energy of the middle 80% of its filled states, over all its element's atoms, and its marks are the means around their 10% and 90% points. Its count includes its share of the bonds, so a formally empty shell has one too.", "Energies are from the valence-band top, and states are counted down to −12 eV, or −17 for Pu 6d and Cl 3p. A shell may have gaps between its marks, so its centre is a mean and needn't be a level. Weight in a distant band can pull a mark far out, and the centre too.", "The U lowers the filled states of the shell that it acts on and raises the empty ones, so these figures depend on its size.", "In reality the 5f states of Pu are much changed by spin–orbit coupling and by correlation, which are left out, so their figures are only a rough guide.", "The shares of the highest filled and the lowest empty state are means over any states that are degenerate with them. Those within 0.3 eV can differ, since a flatter band nearby can outweigh that state.", "The rest of the states lies in shells that aren't named, such as most elements' outer s, or in no orbital, as between the atoms. Most metals' empty p shells aren't projected on, so their neighbours' counts and shares take in part of that weight.", "The d shell of Pu is wide enough to take in part of the neighbours' states, so its weight in the filled states can be too high.", "The remaining notes are on the crystal's structure and ground state.", "In our tests on five chlorides and bromides, the gap in r²SCAN with a U was up to 1.5 eV too narrow.", "With spin–orbit coupling a gap in r²SCAN+U is usually too narrow, so it needn't be nearer the real one than the gap without.", "r²SCAN+U can choose the wrong magnetic order, or give one to a crystal that really has none."], "caution": "The crystal's structure or ground state is in some doubt; see the notes after the results.", "structure": {"cell": {"a": 6.662, "c": 11.829}, "sites": [["Ag", "2b", 0, 0, 0], ["Co", "2c", "1/3", "2/3", 0.25], ["Pu", "2d", "2/3", "1/3", 0.25], ["Cl", "12i", 0.0307, 0.3619, 0.1299]], "relaxed_in": "r²SCAN+U (U = 2.3 eV on Co and 1 eV on Pu)", "starting_structure": "a calculated one from the Alexandria database"}, "values": {"filled_shells": {"Ag 4d": {"electrons_per_atom": 9.9, "centre_eV": -1.93, "lower_mark_eV": -3.5, "upper_mark_eV": -0.8}, "Co 3d": {"electrons_per_atom": 7.2, "centre_eV": -3.99, "lower_mark_eV": -5.7, "upper_mark_eV": -1.7}, "Pu 6d": {"electrons_per_atom": 1.8, "centre_eV": null, "lower_mark_eV": null, "upper_mark_eV": -2.0}, "Pu 5f": {"electrons_per_atom": 5.2, "centre_eV": -0.55, "lower_mark_eV": -2.2, "upper_mark_eV": 0.0}, "Cl 3p": {"electrons_per_atom": 5.5, "centre_eV": -2.93, "lower_mark_eV": -4.5, "upper_mark_eV": -1.4}}, "shares_within_0.3_eV_of_the_valence_band_top_percent": {"Pu 5f": 88, "Cl 3p": 9, "Ag 4d": 2, "Co 3d": 1, "the rest": 1}, "shares_within_0.3_eV_of_the_conduction_band_bottom_percent": {"Pu 5f": 73, "Co 3d": 20, "Cl 3p": 5, "the rest": 2}, "shares_of_the_highest_filled_state_percent": {"Pu 5f": 90, "Cl 3p": 8, "Ag 4d": 2, "Co 3d": 1, "the rest": 1}, "shares_of_the_lowest_empty_state_percent": {"Pu 5f": 64, "Co 3d": 32, "Cl 3p": 2, "Pu 6d": 1, "the rest": 2}}, "ground_state": {"method": "r²SCAN+U", "program": "dft", "energy_above_hull_meV_per_atom": 47, "magnetic_order": "antiferromagnetic"}, "notes_on_the_results": {"notes": ["Part of Pu 6d lies far down, among the s bands, which pull its lower mark down to −15.2 eV, and can pull its centre too, which comes out at −6.32 eV, so neither is given as a value.", "The remaining notes are on the crystal's structure and ground state.", "The ground state's moments on plutonium are the spins alone, without the orbital moments that spin–orbit coupling brings. The real moments on plutonium, and their order, may be quite different, or they may vanish.", "An order of the f orbitals strains the crystal by up to 0.5% and shifts atoms by up to 0.01 Å, which is averaged out in the structure that is given.", "The electrons with a U may settle in several states, and this is the lowest that a search found in this cell."]}, "run_times": {"this_property": ["r²SCAN+U single point with density of states (18 atoms, 75 k-points, 500-point k-mesh for the density of states, spin-polarised): 7.9 min on 16 vCPUs (Intel Xeon)."]}}